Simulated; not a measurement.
{"material": "NbO on BAs(110)", "family": "metallic compounds on III–V and II–VI semiconductors", "design": {"semiconductor": "BAs", "face": "(110)", "contact": "NbO"}, "name": "NbO on BAs(110)", "semiconductor": "BAs", "semiconductor_face": "(110)", "contact": "NbO", "contact_structure": "relaxed from COD 1010410", "contact_space_group": "Pm-3m", "spin": "none, so any magnetic order is left out", "terminating_element": null, "segregated_element": null, "method": "Periodic cells of alternating semiconductor and contact, each with two interfaces and its own orientation of the contact, which takes the strain. The learned potential PET-MAD chose each cell's endings and arrangement. Our DFT code then relaxed all but the semiconductor's middle in r²SCAN (PAW, 480 eV). A barrier joins r²SCAN's Fermi level to the bulk's HSE06 band edges through the electrostatic potential in that middle, with spin–orbit coupling in the valence edge. It and the interface energy are means of the cell's two interfaces. The interface energy is against the bulk semiconductor and the strained contact, whose strain energy is the learned potential's, at the chemical potentials given, which are in the middle of any range that is left free, and against the pure element for any added atoms. That with no reservoir has each cell at the potentials that favour it least, of those that the two crystals allow. A relaxation has settled once its forces are under 0.12 eV/Å and the next step promises under 0.03 eV, or once they are under 0.35 eV/Å and two steps have gained under 0.03 eV.", "check_against_measurements": {"summary": "This method failed its comparison with measurements on such contacts. Against 47 published barriers of cleanly laid contacts on III–V crystals, nearly all pure metals and two on an antimony-covered face, it was 0.30 eV off (root mean square), and 0.19 eV too low on average. The difference between two contacts on one crystal was 0.22 eV off, which is worse than the 0.17 eV of predicting none, though the difference between two semiconductors under one metal did beat that. These compounds, the ordered alloys and interface energies are unchecked. So these values are this method's, and aren't known to be a real contact's.", "properties": {}}, "notes": ["arsenic's chemical potential is against its layers as r²SCAN relaxed them, which lie much further apart than in grey arsenic", "every interface is clean and at 0 K; the search lets the outer 3 to 4 Å of each crystal mix, which for a reactive metal can take up most or all of the contact, as that may be only 11 Å thick", "the search is short and can miss the lowest arrangement, and the barriers have no image lowering or band bending", "the k-mesh is shifted to leave out the zone's centre, so states at a band's very edge aren't sampled; a negative barrier means that the Fermi level lies in the band, and its size is rough", "VASP supplied the band edges' small steps from the k-mesh to the true extrema, and the spin–orbit shift"], "caution": "Some of these results are doubtful; see the notes after them.", "electron_barrier_eV": 1.63, "hole_barrier_eV": 0.13, "hse06_band_gap_eV": 1.76, "interface_energy_J_per_m2": -0.51, "interface_energy_with_no_reservoir_J_per_m2": 2.42, "values_are": "means over the cells", "cells_without_a_result": 0, "barrier_standard_error_eV": 0.14, "barrier_standard_error_is": "from the 0.14 eV by which such a contact's cells usually scatter", "chemical_potentials_against_the_elements_eV": {"B": -0.1, "As": -0.1, "Nb": -2.22, "O": -2.22}, "cells": [{"contact_face": "(110)", "contact_strains_percent": [-1.7, -1.7], "area_angstrom2": 48.6, "formula": "As42B42Nb21O29", "electron_barrier_eV": 1.63, "hole_barrier_eV": 0.13, "interface_energy_J_per_m2": -0.51, "k_mesh": [4, 4, 1], "largest_force_eV_per_angstrom": 0.1, "relaxation_settled": true, "thickest_mixed_layer_angstrom": 0.0, "contact_atoms": 50, "contact_atoms_over_3.6_angstrom_from_the_semiconductors": 32, "structure_from_the_learned_potential": {"lattice_angstrom": [[3.384, 4.786, 0.0], [-6.769, 4.786, 0.0], [0.378, -0.081, 37.476]], "species": ["Nb", "O", "Nb", "Nb", "O", "Nb", "O", "O", "O", "O", "Nb", "O", "O", "O", "Nb", "Nb", "O", "O", "B", "As", "As", "B", "As", "B", "As", "B", "B", "B", "As", "As", "B", "B", "As", "As", "As", "B", "B", "As", "B", "As", "B", "As", "B", "As", "B", "As", "B", "As", "B", "As", "B", "As", "B", "As", "B", "As", "B", "As", "B", "As", "B", "As", "B", "As", "B", "As", "B", "As", "B", "As", "B", "As", "B", "As", "B", "As", "B", "As", "As", "B", "As", "B", "As", "B", "B", "As", "As", "B", "As", "B", "B", "As", "As", "B", "As", "B", "B", "As", "B", "B", "As", "As", "O", "O", "Nb", "Nb", "O", "O", "O", "O", "Nb", "O", "O", "Nb", "O", "Nb", "O", "Nb", "O", "O", "Nb", "Nb", "O", "O", "O", "O", "Nb", "Nb", "Nb", "Nb", "O", "O", "Nb", "Nb"], "cartesian_positions_angstrom": [[0.76, 1.067, -15.095], [0.795, 4.677, -15.045], [-1.043, 5.835, -14.967], [-2.779, 3.462, -14.98], [-1.044, 2.144, -15.022], [-4.421, 8.066, -14.955], [-4.411, 4.599, -15.023], [-2.7, 6.982, -14.95], [1.356, 2.259, -13.494], [3.071, 4.863, -13.43], [1.364, 5.997, -13.358], [-0.454, 5.392, -13.024], [-2.356, 3.106, -13.017], [-4.154, 5.13, -12.221], [-2.153, 4.858, -12.088], [-5.782, 5.807, -11.912], [-1.4, 1.422, -11.415], [-1.92, 6.43, -11.15], [1.646, 2.553, -10.311], [-3.369, 8.549, -10.212], [-0.126, 3.692, -10.245], [-1.607, 2.221, -10.203], [-3.276, 3.504, -10.088], [-1.733, 7.291, -10.069], [-5.064, 6.023, -8.569], [-0.028, 4.79, -8.476], [-3.344, 4.789, -8.468], [-6.755, 4.798, -8.44], [1.702, 5.93, -8.447], [-1.687, 6.023, -8.395], [1.705, 2.405, -6.807], [-1.702, 2.386, -6.789], [-0.006, 3.581, -6.795], [-3.368, 8.384, -6.765], [-3.385, 3.609, -6.755], [-1.684, 7.189, -6.724], [-3.381, 4.791, -5.067], [-1.686, 5.982, -5.058], [-0.0, 0.0, -5.077], [-5.075, 5.988, -5.098], [0.002, 4.774, -5.086], [-1.694, 1.197, -5.082], [-1.692, 7.18, -3.384], [-3.384, 3.59, -3.384], [-5.077, 7.18, -3.384], [-3.384, 8.376, -3.384], [-1.692, 2.393, -3.384], [0.0, 3.59, -3.384], [-3.384, 4.786, -1.692], [-1.692, 5.983, -1.692], [-6.769, 4.786, -1.692], [-5.077, 5.983, -1.692], [0.0, 4.786, -1.692], [-1.692, 1.197, -1.692], [-1.692, 7.18, 0.0], [-3.384, 3.59, 0.0], [1.692, 2.393, 0.0], [-3.384, 8.376, 0.0], [-1.692, 2.393, 0.0], [0.0, 3.59, 0.0], [-3.384, 4.786, 1.692], [-1.692, 5.983, 1.692], [0.0, 0.0, 1.692], [-5.077, 5.983, 1.692], [0.0, 4.786, 1.692], [1.692, 5.983, 1.692], [-1.692, 7.18, 3.384], [-3.384, 3.59, 3.384], [-5.077, 7.18, 3.384], [-3.384, 8.376, 3.384], [-1.692, 2.393, 3.384], [0.0, 3.59, 3.384], [-3.386, 4.784, 5.074], [-1.694, 5.985, 5.078], [-0.001, -0.003, 5.079], [-5.078, 5.984, 5.077], [-0.002, 4.786, 5.076], [-1.692, 1.197, 5.076], [-3.388, 3.588, 6.764], [-1.693, 2.39, 6.77], [-0.003, 3.593, 6.769], [1.686, 2.389, 6.771], [-3.387, 8.371, 6.776], [-1.695, 7.172, 6.777], [-3.391, 4.783, 8.452], [1.693, 5.979, 8.462], [-5.084, 5.98, 8.46], [-0.008, 4.794, 8.462], [-1.7, 5.988, 8.478], [-3.385, 9.562, 8.472], [-1.694, 2.418, 10.129], [-3.401, 3.605, 10.137], [-0.002, 3.611, 10.141], [1.671, 2.38, 10.159], [-3.382, 8.369, 10.192], [-1.68, 7.152, 10.201], [-3.379, 4.862, 11.81], [-1.666, 1.266, 11.891], [-0.028, 4.796, 11.886], [3.366, 4.748, 11.902], [-5.092, 6.049, 11.908], [-1.709, 6.102, 11.983], [-3.407, 3.973, 12.974], [0.131, 3.865, 13.053], [2.032, 3.556, 13.542], [-1.947, 3.225, 13.758], [-3.462, 9.314, 14.892], [-4.84, 6.975, 14.906], [0.435, 6.85, 14.963], [-1.393, 4.52, 15.061], [-5.809, 5.616, 16.335], [-4.054, 4.518, 16.436], [-2.316, 6.926, 16.473], [-0.548, 5.824, 16.439], [-0.632, 2.133, 16.508], [-3.997, 8.144, 16.516], [1.047, 4.519, 16.565], [-2.362, 3.324, 16.567], [-4.888, 6.883, 17.943], [-1.48, 4.573, 17.991], [1.917, 5.734, 17.914], [-1.505, 8.14, 17.872], [-0.632, 2.155, 19.514], [-4.014, 4.541, 19.463], [1.052, 4.525, 19.517], [-2.324, 6.929, 19.479], [-5.708, 5.738, 19.45], [-2.35, 3.311, 19.436], [-4.043, 8.088, 19.518], [-0.617, 5.752, 19.448], [-3.166, 9.278, 20.975], [0.165, 6.962, 21.005], [0.215, 3.352, 21.086], [-3.204, 5.766, 21.027]]}, "structure_relaxed_in_r2scan": {"lattice_angstrom": [[3.384, 4.786, 0.0], [-6.769, 4.786, 0.0], [0.344, -0.03, 37.444]], "species": ["Nb", "O", "Nb", "Nb", "O", "Nb", "O", "O", "O", "O", "Nb", "O", "O", "O", "Nb", "Nb", "O", "O", "B", "As", "As", "B", "As", "B", "As", "B", "B", "B", "As", "As", "B", "B", "As", "As", "As", "B", "B", "As", "B", "As", "B", "As", "B", "As", "B", "As", "B", "As", "B", "As", "B", "As", "B", "As", "B", "As", "B", "As", "B", "As", "B", "As", "B", "As", "B", "As", "B", "As", "B", "As", "B", "As", "B", "As", "B", "As", "B", "As", "As", "B", "As", "B", "As", "B", "B", "As", "As", "B", "As", "B", "B", "As", "As", "B", "As", "B", "B", "As", "B", "B", "As", "As", "O", "O", "Nb", "Nb", "O", "O", "O", "O", "Nb", "O", "O", "Nb", "O", "Nb", "O", "Nb", "O", "O", "Nb", "Nb", "O", "O", "O", "O", "Nb", "Nb", "Nb", "Nb", "O", "O", "Nb", "Nb"], "cartesian_positions_angstrom": [[0.744, 1.024, -15.062], [0.788, 4.65, -15.041], [-1.058, 5.769, -14.941], [-2.779, 3.436, -14.963], [-1.074, 2.095, -14.995], [-4.431, 8.042, -14.962], [-4.445, 4.556, -15.044], [-2.707, 6.987, -14.974], [1.363, 2.236, -13.486], [3.046, 4.829, -13.406], [1.384, 5.958, -13.287], [-0.411, 5.322, -13.007], [-2.337, 3.07, -13.01], [-4.133, 4.97, -12.205], [-2.109, 4.822, -12.052], [-5.726, 5.71, -11.923], [-1.37, 1.428, -11.393], [-1.878, 6.399, -11.159], [1.616, 2.507, -10.328], [-3.384, 8.497, -10.211], [-0.114, 3.663, -10.188], [-1.594, 2.21, -10.177], [-3.271, 3.465, -10.05], [-1.734, 7.258, -10.07], [-5.075, 5.999, -8.542], [-0.033, 4.79, -8.446], [-3.35, 4.786, -8.453], [-6.761, 4.768, -8.437], [1.702, 5.914, -8.428], [-1.69, 6.014, -8.375], [1.699, 2.396, -6.802], [-1.698, 2.383, -6.777], [-0.007, 3.574, -6.774], [-3.375, 8.372, -6.752], [-3.383, 3.597, -6.746], [-1.691, 7.19, -6.712], [-3.383, 4.794, -5.066], [-1.686, 5.979, -5.052], [-0.004, 0.001, -5.075], [-5.077, 5.984, -5.089], [-0.0, 4.778, -5.078], [-1.696, 1.194, -5.074], [-1.692, 7.18, -3.384], [-3.384, 3.59, -3.384], [-5.077, 7.18, -3.384], [-3.384, 8.376, -3.384], [-1.692, 2.393, -3.384], [0.0, 3.59, -3.384], [-3.384, 4.786, -1.692], [-1.692, 5.983, -1.692], [-6.769, 4.786, -1.692], [-5.077, 5.983, -1.692], [0.0, 4.786, -1.692], [-1.692, 1.197, -1.692], [-1.692, 7.18, 0.0], [-3.384, 3.59, 0.0], [1.692, 2.393, 0.0], [-3.384, 8.376, 0.0], [-1.692, 2.393, 0.0], [0.0, 3.59, 0.0], [-3.384, 4.786, 1.692], [-1.692, 5.983, 1.692], [0.0, 0.0, 1.692], [-5.077, 5.983, 1.692], [0.0, 4.786, 1.692], [1.692, 5.983, 1.692], [-1.692, 7.18, 3.384], [-3.384, 3.59, 3.384], [-5.077, 7.18, 3.384], [-3.384, 8.376, 3.384], [-1.692, 2.393, 3.384], [0.0, 3.59, 3.384], [-3.383, 4.786, 5.069], [-1.69, 5.981, 5.07], [0.002, -0.005, 5.076], [-5.075, 5.981, 5.07], [-0.0, 4.784, 5.076], [-1.688, 1.191, 5.073], [-3.382, 3.587, 6.749], [-1.692, 2.39, 6.765], [0.002, 3.584, 6.762], [1.694, 2.39, 6.76], [-3.381, 8.371, 6.765], [-1.689, 7.176, 6.76], [-3.377, 4.793, 8.422], [1.696, 5.969, 8.457], [-5.074, 5.979, 8.447], [-0.006, 4.789, 8.448], [-1.69, 5.989, 8.454], [-3.378, 9.562, 8.46], [-1.692, 2.405, 10.129], [-3.385, 3.608, 10.1], [0.01, 3.589, 10.129], [1.691, 2.376, 10.141], [-3.366, 8.363, 10.157], [-1.665, 7.164, 10.162], [-3.354, 4.866, 11.774], [-1.665, 1.209, 11.899], [-0.041, 4.754, 11.88], [3.382, 4.717, 11.897], [-5.064, 6.043, 11.9], [-1.684, 6.101, 11.941], [-3.31, 3.935, 12.889], [0.065, 3.817, 13.041], [1.998, 3.618, 13.562], [-1.953, 3.174, 13.788], [-3.506, 9.357, 14.884], [-4.916, 7.005, 14.899], [0.378, 6.849, 14.985], [-1.448, 4.502, 15.064], [-5.857, 5.652, 16.334], [-4.095, 4.543, 16.442], [-2.368, 6.931, 16.46], [-0.612, 5.819, 16.438], [-0.691, 2.15, 16.5], [-4.049, 8.153, 16.476], [0.989, 4.541, 16.553], [-2.411, 3.353, 16.571], [-4.952, 6.919, 17.947], [-1.518, 4.588, 17.989], [1.852, 5.75, 17.918], [-1.557, 8.149, 17.865], [-0.675, 2.169, 19.502], [-4.064, 4.558, 19.442], [0.996, 4.529, 19.502], [-2.376, 6.941, 19.449], [-5.762, 5.735, 19.42], [-2.375, 3.355, 19.445], [-4.077, 8.117, 19.457], [-0.666, 5.762, 19.456], [-3.236, 9.319, 20.929], [0.12, 6.986, 20.961], [0.152, 3.367, 21.079], [-3.234, 5.776, 20.994]]}}], "notes_on_the_results": {"notes": ["at hole barriers under 0.23 eV the Fermi level is inside r²SCAN's own valence band, whose holes may hold the barrier up", "a negative interface energy may mean that the two crystals gain by reacting, or may come from where a free chemical potential was put in its range. The barrier is that of the arrangements found, and another search could give a different one", "the search could add or remove atoms at the chemical potentials given, as if from a reservoir, and the interface energy includes what that gained; had the two crystals been their only source, with pure elements left over, the same cells would give 2.42 J/m², or less if those elements reacted in turn"]}, "run_times": ["structure search with the learned potential PET-MAD (134 atoms): 739 s on 16 vCPUs (AMD EPYC).", "r²SCAN relaxation in our DFT code (134 atoms): 602 s on 16 vCPUs (Intel Xeon).", "r²SCAN single point in our DFT code (134 atoms): 292 s on 16 vCPUs (AMD EPYC)."]}